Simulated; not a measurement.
{"formula": "LiN3O4·2H2O", "space_group": "C2/c", "property": "band gap under pressure", "method": {"name": "r²SCAN+rVV10, from cells of slightly less and more volume with the shape and atoms relaxed, at 0 K", "program": "dft", "known_error": "In our tests of r²SCAN on nine mostly stiff crystals without moments, the gap's dE/d ln V was on average 1.0 eV from the measured one and its dE/dP 7 meV per GPa, though a soft crystal's error per GPa can be many times that."}, "notes": ["Its molecules, chains or layers are only weakly bound to one another, so the modulus, and any slope per GPa, is rough.", "The remaining notes are on the crystal's structure and ground state.", "The gap in r²SCAN+rVV10 is typically 20 to 30% too narrow, by our tests."], "values": {"gap_slope_with_pressure_meV_per_GPa": -81.9, "gap_slope_with_log_volume_eV": 1.79, "least_direct_gap_slope_with_log_volume_eV": 1.28, "hydrostatic_bulk_modulus_GPa": 21.8}, "structure": {"cell": {"a": 12.435, "b": 7.613, "c": 6.027, "beta": 115.38}, "sites": [["Li", "4e", 0, 0.0711, 0.25], ["N", "4e", 0, 0.5329, 0.25], ["N", "8f", 0.0975, 0.44, 0.2683], ["H", "8f", 0.1163, 0.2119, 0.7306], ["H", "8f", 0.1815, 0.0505, 0.695], ["O", "8f", 0.1031, 0.0916, 0.6717], ["O", "8f", 0.106, 0.2808, 0.2553], ["O", "8f", 0.1805, 0.4578, 0.7941]], "relaxed_in": "r²SCAN+rVV10", "starting_structure": "a measured one from the Crystallography Open Database"}, "ground_state": {"method": "r²SCAN+rVV10", "program": "dft", "energy_above_hull_meV_per_atom": 154, "band_gap_eV": 3.63, "magnetic_order": "none"}, "notes_on_the_results": {"notes": ["With 2% less and more volume (steps of 0.02 in ln V), and the shape and atoms relaxed, the pressure changes by +0.46 and −0.41 GPa, which is a bulk modulus of 21.8 GPa. Each 1% of volume changes a by 0.22%, b by 0.18% and c by 0.49%, and the angles too.", "The r²SCAN+rVV10 gap changes by −39 meV when squeezed and by +33 meV when stretched, so dE/d ln V is 1.79 eV and dE/dP is −81.9 meV per GPa.", "The least direct gap changes by −28 meV when squeezed and by +23 meV when stretched, so its dE/d ln V is 1.28 eV and its dE/dP is −58.7 meV per GPa.", "The remaining notes are on the crystal's structure and ground state.", "Its volume ends 7% smaller than in the measured structure from which it began. The calculation leaves out thermal and zero-point expansion."]}, "run_times": {"this_property": ["r²SCAN+rVV10 relaxation in a fixed cell, 7 runs (28 atoms, 150 k-points): from 12 s (1 step) to 59 s (8 steps) on 16 vCPUs (Intel Xeon), summing to 3.7 min.", "r²SCAN+rVV10 single point with band energies, 3 runs (28 atoms): from 8 s (32 k-points, bands at 52 k-points) to 10 s (36 k-points, bands at 60 k-points) on 16 vCPUs (Intel Xeon), summing to 27 s.", "Together these used 66 vCPU-minutes."]}}